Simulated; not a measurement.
{"formula": "Bi3TeSe6", "space_group": "P2_1/m", "property": "electric field gradients and quadrupole couplings", "method": {"name": "r²SCAN+rVV10", "program": "dft", "known_error": "In our tests on 74 crystals, 83 quadrupole couplings of various elements lay typically 10% from the measured ones, and within 25% four times in five, though small ones can be far off."}, "notes": ["The gradients are for atoms at rest. Vzz is the tensor's principal value of largest size. A coupling is the size of eQVzz/h, for the isotope's tabulated quadrupole moment Q (Stone, IAEA, INDC(NDS)-0833, 2021, and for Bi arXiv:2503.19488). A site's number counts its element's sites in the structure's order. The gradients are calculated with harder PAW data than usual, which can change the gradients at elements other than Bi by about a tenth.", "Spin–orbit coupling is left out, which can move the gradients at and beside Bi and Te. In our tests it moved some heavy elements' by next to nothing, and Bi's in Bi₂Se₃ by over half."], "caution": "Some of these results are doubtful; see the notes after them.", "structure": {"cell": {"a": 12.117, "b": 4.347, "c": 12.189, "beta": 109.12}, "sites": [["Bi", "2e", 0.0499, 0.25, 0.3412], ["Bi", "2e", 0.4275, 0.25, 0.8579], ["Bi", "2e", 0.6512, 0.25, 0.5684], ["Te", "2e", 0.8407, 0.25, 0.0382], ["Se", "2e", 0.0368, 0.25, 0.8843], ["Se", "2e", 0.238, 0.25, 0.2657], ["Se", "2e", 0.4025, 0.25, 0.0775], ["Se", "2e", 0.4287, 0.25, 0.6046], ["Se", "2e", 0.7563, 0.25, 0.2052], ["Se", "2e", 0.8717, 0.25, 0.5081]], "relaxed_in": "r²SCAN+rVV10", "starting_structure": "a calculated one from the Alexandria database"}, "values": {"sites": {"Bi1": {"Vzz_1e21_V_per_m2": -26.0, "asymmetry": 0.07, "Vzz_axis": "at 25° to its shortest bond (to Se)", "isotope": "209Bi", "quadrupole_coupling_size_MHz": 266, "highest_NQR_line_MHz": 44.2}, "Bi2": {"Vzz_1e21_V_per_m2": -13.5, "asymmetry": 0.31, "Vzz_axis": "towards a neighbouring Se", "isotope": "209Bi", "quadrupole_coupling_size_MHz": 138, "highest_NQR_line_MHz": 22.9}, "Bi3": {"Vzz_1e21_V_per_m2": 4.33, "asymmetry": 0.71, "Vzz_axis": "at 70° to its shortest bond (to Se)", "isotope": "209Bi", "quadrupole_coupling_size_MHz": 44.2, "highest_NQR_line_MHz": 7.06}, "Te": {"Vzz_1e21_V_per_m2": -54.9, "asymmetry": 0.15}, "Se1": {"Vzz_1e21_V_per_m2": 39.6, "asymmetry": 0.96}, "Se2": {"Vzz_1e21_V_per_m2": 13.1, "asymmetry": 0.28}, "Se3": {"Vzz_1e21_V_per_m2": -4.74, "asymmetry": 0.65}, "Se4": {"Vzz_1e21_V_per_m2": 4.91, "asymmetry": 0.16}, "Se5": {"Vzz_1e21_V_per_m2": 39.7, "asymmetry": 0.02}, "Se6": {"Vzz_1e21_V_per_m2": -15.3, "asymmetry": 0.94}}}, "ground_state": {"method": "r²SCAN+rVV10", "program": "dft", "energy_above_hull_meV_per_atom": 69, "magnetic_order": "none"}, "notes_on_the_results": {"notes": ["By Löwdin's projections, Bi1's p orbital along the axis of Vzz holds 0.84 electrons, and the two across it 0.77 each on average; Bi2's p orbital along the axis of Vzz holds 0.78 electrons, and the two across it 0.76 each on average; Bi3's p orbital along the axis of Vzz holds 0.75 electrons, and the two across it 0.76 each on average. These counts move charge from anions to cations, so they compare only between sites with like neighbours, and to about 0.03 electron. In our tests an imbalance of under 0.2 electron followed the gradient poorly.", "At Te, Se1, Se2, Se3, Se4, Se5 and Se6, a coarser mesh of k-points may change the gradient by up to a quarter, or by 0.04 × 10²¹ V/m² where it is small.", "Where the asymmetry is near 1, Vzz's sign and axis say little.", "The remaining notes are on the crystal's structure and ground state.", "Spin–orbit coupling takes the ground state's density of states at the Fermi level from 0.05 to 0.17 per eV per atom."]}, "run_times": {"this_property": ["r²SCAN+rVV10 single point with electric field gradients, 2 runs (20 atoms, 800 eV cutoff): 1.8 min (144 k-points) and 3.4 min (360 k-points) on 16 vCPUs (AMD EPYC).", "r²SCAN+rVV10 single point (20 atoms, 144 k-points): 62 s on 16 vCPUs (AMD EPYC).", "Together these used 1.7 vCPU-hours."]}}